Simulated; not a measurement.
{"formula": "RaLa2FeS5", "space_group": "I4/mcm", "property": "relaxed structure and formation energy", "method": {"name": "r²SCAN", "program": "dft", "known_error": "On compounds other than oxides and halides in our tests, it missed measured formation enthalpies by 0.06 eV per atom and volumes by 1.6% on average."}, "notes": ["DFT took every step of the relaxation. No distortion of lower symmetry was looked for, except any that an order of spins or orbitals brings, so the crystal may be unstable against one.", "The values with spin–orbit coupling rest on a further run, with no atom moved and the spins started along c. All the others leave it out.", "The hull is built from a list of measured and predicted phases of these elements, in the same method. Most of those were relaxed by a learned potential and then loosely by DFT, which in a few left the potential's cell as it was.", "In our tests the cohesive energies of 22 transition metals missed by 0.4 eV per atom on average, and a compound carries its elements' errors in proportion.", "A label such as S1 counts that element's sites, in the structure's order.", "Our list of phases has no other structure of this formula, so none was compared.", "Nearly all the compounds of Ra from which the hull is built are copies of like elements' compounds, so a missing competing phase is likelier than usual.", "Radium has no stable isotope, so this crystal is radioactive.", "Its gap is called direct or indirect in the zone of the magnetic cell, which is twice as large as the crystal's primitive cell and folds its bands.", "r²SCAN can choose the wrong magnetic order, or give one to a crystal that really has none."], "caution": "Some of these results are doubtful; see the notes after them.", "values": {"formation_energy_eV_per_atom": -2.07, "energy_above_hull_meV_per_atom": 0, "cohesive_energy_eV_per_atom": 5.27, "band_gap_eV": 0.21, "gap_is_direct": true, "least_direct_gap_eV": 0.21, "density_g_per_cm3": 5.4, "volume_Å3_per_atom": 24.58, "magnetic_order": "antiferromagnetic", "kind_of_order_is_decided_in_this_method": true, "net_moment_μB_per_formula_unit": 0.0, "formation_energy_with_spin_orbit_eV_per_atom": -2.069, "band_gap_with_spin_orbit_eV": 0.21, "dimensions_of_bonding": 3, "is_polar": false, "nearest_neighbours_Å": {"Fe–S": 2.28, "La–S": 2.85, "Ra–S": 3.41}, "neighbours": {"Ra": "10 S (2 at 3.41 and 8 at 3.45 Å)", "La": "8 S (2 at 2.85, 2 at 3.01 and 4 at 3.11 Å) and 1 La at 3.73 Å", "Fe": "4 S at 2.28 Å [FeS₄ tetrahedron, angles 94 to 118°]", "S1": "4 La at 3.01 Å and 2 Ra at 3.41 Å", "S2": "1 Fe at 2.28 Å, 3 La (1 at 2.85 and 2 at 3.11 Å) and 2 Ra at 3.45 Å"}, "shortest_distances_of_other_pairs_Å": {"La–Fe": 3.88}, "lowest_mixture_of_other_formulas": [{"formula": "RaLa2S4", "space_group": "Pnma", "share_of_atoms": 0.389, "formation_energy_eV_per_atom": -2.475, "structure_is_by_analogy": true}, {"formula": "RaFe2S3", "space_group": "Amm2", "share_of_atoms": 0.333, "formation_energy_eV_per_atom": -1.223, "structure_is_by_analogy": true}, {"formula": "La2S3", "space_group": "Pnma", "share_of_atoms": 0.278, "formation_energy_eV_per_atom": -2.517, "structure_is_from": "the Materials Project"}], "energy_above_that_mixture_meV_per_atom": -1}, "structure": {"cell": {"a": 8.058, "c": 13.627}, "sites": [["Ra", "4a", 0, 0, 0.25], ["La", "8h", 0.1635, 0.6635, 0], ["Fe", "4b", 0, 0.5, 0.25], ["S", "4c", 0, 0, 0], ["S", "16l", 0.1465, 0.6465, 0.364]], "relaxed_in": "r²SCAN", "before_relaxation": {"source": "a guess, made by putting other elements into another crystal's structure, with its cell estimated from like compounds, by learned potentials and a fit to DFT's volumes", "space_group": "I4/mcm", "cell": {"a": 8.095, "c": 13.569}, "sites": [["Ra", "4a", 0, 0, 0.25], ["La", "8h", 0.1626, 0.6626, 0], ["Fe", "4b", 0, 0.5, 0.25], ["S", "4c", 0, 0, 0], ["S", "16l", 0.1488, 0.6488, 0.3626]]}}, "notes_on_the_results": {"notes": ["Through its 10 S, Ra shares faces with 8 La, edges with 4 Ra and 4 Fe, and corners with 2 Ra and 8 La. Through its 8 S, La shares faces with 4 Ra and 5 La, edges with 2 Fe, and corners with 4 Ra, 2 La and 2 Fe. Through its 4 S, Fe shares edges with 4 Ra and 4 La, and corners with 4 La.", "The formation energy is relative to bcc Ra, double hcp La, ferromagnetic bcc Fe and orthorhombic S₈.", "The relaxed crystal is itself among the listed phases, one built by analogy with a form of BaLa₂FeS₅.", "Spin–orbit coupling changes the gap by at most a third, and on average narrows the direct gaps by under a third of the least one, so the bands are taken not to be inverted by it. Its band edges weren't searched for again with spin–orbit coupling, so its gap with that may be too wide.", "Calculated moments can open a gap as narrow as this crystal's in one that is really a metal, as r²SCAN's do in TaSe₂, though a real gap may also be wider."]}, "run_times": {"relaxation_and_ground_state": ["r²SCAN single point, 2 runs (18 atoms): 45 s (5×5×5 k-mesh, light settings) and 51 s (3×3×3 k-mesh, spin-polarised) on 4 vCPUs (Intel Xeon).", "r²SCAN single point, 14 runs (spin-polarised): from 27 s (18 atoms, 5×5×5 k-mesh, light settings) to 5.5 min (36 atoms, 75 k-points) on 16 vCPUs, summing to 25 min.", "r²SCAN relaxation, 6 runs (spin-polarised): from 68 s (18 atoms, 5×5×5 k-mesh, 2 steps) to 7.2 min (36 atoms, 108 k-points, 5 steps) on 16 vCPUs, summing to 26 min.", "r²SCAN relaxation (36 atoms, 75 k-points, spin-polarised, 2 steps): 3.8 min on 32 vCPUs (Intel Xeon).", "r²SCAN single point with band energies, 3 runs (36 atoms, spin-polarised): from 3.1 min (16 k-points, bands at 11 k-points) to 5.0 min (108 k-points, bands at 33 k-points) on 16 vCPUs (Intel Xeon), summing to 12 min.", "r²SCAN+SOC single point with band energies (36 atoms, 16 k-points, bands at 11 k-points): 22 min on 16 vCPUs (Intel Xeon).", "Together these used 25 vCPU-hours."]}}